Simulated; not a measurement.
{"formula": "RbNa6Hg4", "space_group": "P-6m2", "property": "orbital make-up of the electronic states", "method": {"name": "r²SCAN, with Löwdin's projections of the states", "program": "our DFT code", "known_error": "In our tests on 61 crystals, our DFT code and VASP agreed within 0.05 eV on a centre and 1 point on a share nine times in ten, but another choice of orbitals often changes a share by 10 to 60% of itself, and typically moves a centre by 0.1 eV, or by 0.3 for an early metal's d and 0.7 for a metal's p."}, "notes": ["Our DFT code projects the states on free atoms' orbitals, made orthogonal by Löwdin's method, and our own script averages over energy, so counts and shares are approximate.", "A shell's centre is the mean energy of the middle 80% of its filled states, over all its element's atoms, and its marks are the means around their 10% and 90% points. Its count includes its share of the bonds, so a formally empty shell has one too.", "Energies are from the Fermi level, and states are counted down to −17 eV. A shell may have gaps between its marks, so its centre is a mean and needn't be a level. Weight in a distant band can pull a mark far out, and the centre too.", "Densities of states are of both spins, and are converged to about 5%, except beside narrow peaks and in dips. Those at the Fermi level are averaged over about 0.1 eV, so beside a steep edge they take in its tail.", "The empty d shell of Rb isn't projected on, though those of Ca, Sr and Ba are. So the other atoms' figures take in part of that weight, and can read up to about a fifth higher than they would beside one of those three.", "These states are calculated without spin–orbit coupling, which would split Hg 5d and Rb 4p."], "caution": "Some of these results are doubtful; see the notes after them.", "values": {"filled_shells": {"Rb 4p": {"electrons_per_atom": 6.0, "centre_eV": -13.0, "lower_mark_eV": -13.0, "upper_mark_eV": -13.0}, "Hg 5d": {"electrons_per_atom": 10.0, "centre_eV": -7.54, "lower_mark_eV": -7.9, "upper_mark_eV": -7.3}}, "states_at_the_fermi_level_per_eV_per_atom": 0.44, "mean_states_per_eV_per_atom_in_ranges_from_the_fermi_level": {"−1.5 to 0 eV": 0.39, "−0.3 to 0 eV": 0.41, "0 to 0.3 eV": 0.39, "0 to 1.5 eV": 0.47}, "shares_at_the_fermi_level_percent": {"the rest": 100}, "states_at_the_fermi_level_per_eV_per_atom_of_its_element": {"Hg 5d": 0.005}}, "structure": {"cell": {"a": 8.866, "c": 5.029}, "sites": [["Rb", "1a", 0, 0, 0], ["Na", "3j", 0.5318, 0.4682, 0], ["Na", "3k", 0.2014, 0.7986, 0.5], ["Hg", "1c", "1/3", "2/3", 0], ["Hg", "3k", 0.7859, 0.2141, 0.5]], "relaxed_in": "r²SCAN", "starting_structure": "a calculated one from the Alexandria database"}, "ground_state": {"method": "r²SCAN", "program": "our DFT code", "energy_above_hull_meV_per_atom": 19, "magnetic_order": "none"}, "notes_on_the_results": {"notes": ["Within 1.5 eV of the Fermi level the density of states, per eV and atom and averaged over about 0.1 eV, is highest (0.65) at +0.95 eV. Within 1.5 eV of the Fermi level it is lowest (0.12) at the lower end of that range.", "The rest of the states lies in shells that aren't named, such as most elements' outer s, or in no orbital, as between the atoms. At the Fermi level it is so large that the named shells are a poor description. Most metals' empty p shells aren't projected on, so their neighbours' counts and shares take in part of that weight."]}, "run_times": {"this_property": ["Our DFT code, r²SCAN single point with density of states (11 atoms, 175 k-points, 1,053-point k-mesh for the density of states): 38 s on 16 vCPUs (Intel Xeon)."]}}